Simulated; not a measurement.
{"formula": "Ta5Si3B", "space_group": "P6_3/mcm", "property": "relaxed structure and formation energy", "method": {"name": "r²SCAN", "program": "dft", "known_error": "On alloys and other crystals with few anions or none in our tests, it missed measured formation enthalpies by 0.05 eV per atom and volumes by 1.5% on average. Its competing phases and elements may have used any of our builds. Put on one zero, their energies agreed within 0.13 meV per atom in nine of ten, but about one magnetic run in fifty ended in another state."}, "notes": ["A learned potential took the relaxation's first steps, and DFT finished it. No distortion of lower symmetry was looked for, except any that an order of spins or orbitals brings, so the crystal may be unstable against one.", "The values with spin–orbit coupling rest on a further run, with no atom moved. All the others leave it out.", "The hull is built from a list of measured and predicted phases of these elements, in the same method. Most of those were relaxed by a learned potential and then loosely by DFT, which in a few left the potential's cell as it was.", "In our tests the cohesive energies of 22 transition metals missed by 0.4 eV per atom on average, and a compound carries its elements' errors in proportion.", "The states at the Fermi level are averaged over about 0.1 eV.", "A label such as Ta1 counts that element's sites, in the structure's order.", "The formation energy is relative to bcc Ta, diamond Si and α-rhombohedral B.", "Our list of phases has no other structure of this formula, so none was compared."], "structure": {"cell": {"a": 7.581, "c": 5.256}, "sites": [["Ta", "4d", "1/3", "2/3", 0], ["Ta", "6g", 0.2474, 0, 0.25], ["Si", "6g", 0.5971, 0, 0.25], ["B", "2b", 0, 0, 0]], "relaxed_in": "r²SCAN", "before_relaxation": {"source": "a guess, made by putting other elements into another crystal's structure, and relaxing or resizing it with learned potentials", "space_group": "P6_3/mcm", "cell": {"a": 7.568, "c": 5.271}, "sites": [["Ta", "4d", "1/3", "2/3", 0], ["Ta", "6g", 0.2466, 0, 0.25], ["Si", "6g", 0.5962, 0, 0.25], ["B", "2b", 0, 0, 0]]}}, "values": {"formation_energy_eV_per_atom": -0.676, "energy_above_hull_meV_per_atom": 10, "cohesive_energy_eV_per_atom": 7.34, "band_gap_eV": 0.0, "states_at_fermi_level_per_eV_per_atom": 0.39, "unenhanced_sommerfeld_coefficient_mJ_per_K2_per_mol_of_atoms": 0.93, "density_g_per_cm3": 12.69, "volume_Å3_per_atom": 14.53, "magnetic_order": "none", "formation_energy_with_spin_orbit_eV_per_atom": -0.68, "band_gap_with_spin_orbit_eV": 0.0, "states_at_fermi_level_with_spin_orbit_per_eV_per_atom": 0.4, "dimensions_of_bonding": 3, "is_polar": false, "nearest_neighbours_Å": {"Ta–B": 2.29, "Ta–Ta": 2.63, "Ta–Si": 2.65}, "neighbours": {"Ta1": "8 Ta (2 at 2.63 and 6 at 3.19 Å) and 6 Si at 2.66 Å", "Ta2": "2 B at 2.29 Å (70° apart), 5 Si (1 at 2.65, 2 at 2.67 and 2 at 2.88 Å) and 10 Ta (4 at 3.19, 4 at 3.23 and 2 at 3.25 Å)", "Si": "9 Ta at 2.65 to 2.88 Å", "B": "6 Ta at 2.29 Å [BTa₆ octahedron]"}, "shortest_distances_of_other_pairs_Å": {"Si–Si": 3.01}, "lowest_mixture_of_other_formulas": [{"formula": "Ta5Si3", "space_group": "I4/mcm", "share_of_atoms": 0.635, "formation_energy_eV_per_atom": -0.669, "structure_is_from": "the Materials Project"}, {"formula": "TaB", "space_group": "Cmcm", "share_of_atoms": 0.222, "formation_energy_eV_per_atom": -0.884, "structure_is_from": "the Materials Project"}, {"formula": "TaSi2", "space_group": "P6_422", "share_of_atoms": 0.143, "formation_energy_eV_per_atom": -0.46, "structure_is_from": "the Materials Project"}], "energy_above_that_mixture_meV_per_atom": 10}, "notes_on_the_results": {"notes": ["The relaxed crystal is itself among the listed phases, one built by analogy with a form of Nb₅Si₃B.", "No lower state came from starting with parallel spins."]}, "run_times": {"relaxation_and_ground_state": ["The learned potential PET-MAD, first guess at the structure, which DFT may not use (18 atoms): 10 s on 4 vCPUs (Intel Xeon).", "r²SCAN single point, 4 runs (18 atoms): from 10 s (175 k-points, light settings) to 16 s (175 k-points, spin-polarised, light settings) on 4 vCPUs (AMD EPYC), summing to 54 s.", "r²SCAN single point (18 atoms, 490 k-points): 8 s on 16 vCPUs (AMD EPYC).", "r²SCAN relaxation (18 atoms, 175 k-points, 5 steps): 8 s on 16 vCPUs (AMD EPYC).", "r²SCAN single point with band energies (18 atoms, 216 k-points, bands at 104 k-points): 12 s on 16 vCPUs (AMD EPYC).", "r²SCAN single point with density of states (18 atoms, 96 k-points, 768-point k-mesh for the density of states): 11 s on 16 vCPUs (AMD EPYC).", "r²SCAN+SOC single point with density of states (18 atoms, 96 k-points, 768-point k-mesh for the density of states): 31 s on 16 vCPUs (AMD EPYC).", "Together these used 23 vCPU-minutes."]}}